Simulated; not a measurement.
{"formula": "C9H11FN2O3", "space_group": "P-1", "property": "orbital make-up of the electronic states", "method": {"name": "r²SCAN+rVV10, with Löwdin's projections of the states", "program": "our DFT code", "known_error": "In our tests on 61 crystals, our DFT code and VASP agreed within 0.05 eV on a centre and 1 point on a share nine times in ten, but another choice of orbitals often changes a share by 10 to 60% of itself, and typically moves a centre by 0.1 eV, or by 0.3 for an early metal's d and 0.7 for a metal's p."}, "notes": ["Our DFT code projects the states on free atoms' orbitals, made orthogonal by Löwdin's method, and our own script averages over energy, so counts and shares are approximate.", "A shell's centre is the mean energy of the middle 80% of its filled states, over all its element's atoms, and its marks are the means around their 10% and 90% points. Its count includes its share of the bonds, so a formally empty shell has one too.", "Energies are from the valence-band top, and states are counted down to −12 eV. A shell may have gaps between its marks, so its centre is a mean and needn't be a level. Weight in a distant band can pull a mark far out, and the centre too.", "The shares of the highest filled and the lowest empty state are means over any states that are degenerate with them. Those within 0.3 eV can differ, since a flatter band nearby can outweigh that state.", "The rest of the states lies in shells that aren't named, such as most elements' outer s, or in no orbital, as between the atoms.", "The remaining notes are on the crystal's structure and ground state.", "In a crystal of molecules, the gap in r²SCAN+rVV10 was typically 35 to 45% narrower than by G₀W₀ in our tests."], "caution": "Some of these results are doubtful; see the notes after them.", "values": {"filled_shells": {"C 2p": {"electrons_per_atom": 2.6, "centre_eV": -4.61, "lower_mark_eV": -9.1, "upper_mark_eV": -1.4}, "H 1s": {"electrons_per_atom": 0.7, "centre_eV": -4.66, "lower_mark_eV": -10.1, "upper_mark_eV": -1.6}, "O 2p": {"electrons_per_atom": 4.6, "centre_eV": -3.17, "lower_mark_eV": -6.5, "upper_mark_eV": -0.7}, "N 2p": {"electrons_per_atom": 3.4, "centre_eV": -5.84, "lower_mark_eV": -10.8, "upper_mark_eV": -1.0}, "F 2p": {"electrons_per_atom": 5.2, "centre_eV": -5.73, "lower_mark_eV": -9.1, "upper_mark_eV": -3.2}}, "shares_within_0.3_eV_of_the_valence_band_top_percent": {"C 2p": 46, "O 2p": 24, "N 2p": 19, "F 2p": 10, "H 1s": 1, "the rest": 2}, "shares_within_0.3_eV_of_the_conduction_band_bottom_percent": {"C 2p": 67, "O 2p": 20, "N 2p": 6, "H 1s": 2, "F 2p": 1, "the rest": 4}, "shares_of_the_highest_filled_state_percent": {"C 2p": 46, "O 2p": 24, "N 2p": 18, "F 2p": 9, "the rest": 2}, "shares_of_the_lowest_empty_state_percent": {"C 2p": 69, "O 2p": 18, "N 2p": 6, "H 1s": 2, "F 2p": 1, "the rest": 5}}, "structure": {"cell": {"a": 5.356, "b": 9.245, "c": 9.813, "alpha": 102.57, "beta": 99.07, "gamma": 105.8}, "sites": [["C", "2i", 0.0461, 0.428, 0.1858], ["C", "2i", 0.1473, 0.3438, 0.671], ["C", "2i", 0.1681, 0.5106, 0.3212], ["C", "2i", 0.171, 0.844, 0.6216], ["C", "2i", 0.1808, 0.5449, 0.8923], ["C", "2i", 0.2287, 0.7047, 0.5405], ["C", "2i", 0.2716, 0.0324, 0.864], ["C", "2i", 0.3832, 0.9334, 0.76], ["C", "2i", 0.3712, 0.9641, 0.2735], ["H", "2i", -0.0273, 0.8011, 0.6426], ["H", "2i", 0.1014, 0.9606, 0.8934], ["H", "2i", 0.148, 0.9206, 0.5531], ["H", "2i", 0.2066, 0.1156, 0.8156], ["H", "2i", 0.2194, 0.8989, 0.1751], ["H", "2i", 0.3402, 0.4929, 0.3803], ["H", "2i", 0.285, 0.0333, 0.346], ["H", "2i", 0.4175, 0.4055, 0.8636], ["H", "2i", 0.4246, 0.0996, 0.9612], ["H", "2i", 0.4278, 0.8795, 0.3238], ["H", "2i", 0.4408, 0.8483, 0.8092], ["O", "2i", 0.2442, 0.2515, 0.6103], ["O", "2i", 0.296, 0.6147, 0.0174], ["O", "2i", 0.3933, 0.6517, 0.5908], ["N", "2i", 0.0799, 0.6257, 0.3945], ["N", "2i", 0.2568, 0.4294, 0.8119], ["F", "2i", 0.1362, 0.3199, 0.1148]], "relaxed_in": "r²SCAN+rVV10", "starting_structure": "a measured one from the Crystallography Open Database"}, "ground_state": {"method": "r²SCAN+rVV10", "program": "our DFT code", "energy_above_hull_meV_per_atom": 223, "magnetic_order": "none"}, "notes_on_the_results": {"notes": ["What a shell has below the lowest energy that is counted, as in the 2s bands of N, O and F, is left out, so its count can be short. That limit may run through a band here, so the marks and centres of H 1s and N 2p may depend on it.", "The remaining notes are on the crystal's structure and ground state.", "Its volume ends 5% smaller than in the measured structure from which it began. The calculation leaves out thermal and zero-point expansion."]}, "run_times": {"this_property": ["Our DFT code, r²SCAN+rVV10 single point with density of states (52 atoms, 45 k-points, 462-point k-mesh for the density of states): 3.0 min on 16 vCPUs (Intel Xeon)."]}}